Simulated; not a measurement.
{"formula": "Hf4NiZn", "space_group": "P4/mcc", "property": "plasma frequency and Fermi velocity", "method": {"name": "r²SCAN", "program": "The DFT code and BoltzTraP2 26.3.1", "known_error": "In our tests on 28 metals, its plasma frequencies missed the measured ones by 13% in the median and were mostly too high, most of all in the magnets Fe and FeSn, at 1.7 and 2.6 times the measured."}, "notes": ["BoltzTraP2 interpolated the bands from 612 irreducible k-points. The sums over the Fermi surface are at 300 K, without spin–orbit coupling. The plasma frequency is Drude's, unscreened. All electrons are taken to have one mean free path λ, which isn't calculated. Correlations that make electrons heavier are left out."], "structure": {"cell": {"a": 6.589, "c": 5.128}, "sites": [["Hf", "8m", 0.1501, 0.3318, 0], ["Ni", "2a", 0, 0, 0.25], ["Zn", "2c", 0.5, 0.5, 0.25]], "relaxed_in": "r²SCAN", "starting_structure": "a calculated one from the Alexandria database"}, "values": {"plasma_frequency_eV": 3.19, "rms_fermi_velocity_1e5_m_per_s": 2.43, "resistivity_times_mean_free_path_1e-16_ohm_m2": 12.7, "lowest_plasma_frequency_eV": 3.1, "highest_plasma_frequency_eV": 3.36, "resistivity_times_mean_free_path_along_best_axis_1e-16_ohm_m2": 10.9, "resistivity_times_mean_free_path_along_worst_axis_1e-16_ohm_m2": 14.0}, "ground_state": {"method": "r²SCAN", "program": "dft", "energy_above_hull_meV_per_atom": 45, "magnetic_order": "none"}, "notes_on_the_results": {"notes": ["The plasma frequency is 3.10 eV in the ab plane and 3.36 along c, with a root mean square of 3.19. On their own k-mesh, these sums have 1.22 states per eV and atom at the Fermi level.", "The resistivity times λ is 14.0 × 10⁻¹⁶ Ω m² in the ab plane and 10.9 along c, with a harmonic mean of 12.7."]}, "run_times": {"this_property": ["r²SCAN single point with band energies (12 atoms, 200 k-points, bands at 42 k-points): 42 s on 4 vCPUs (Intel Xeon).", "r²SCAN single point with band energies, 6 runs (12 atoms, 200 k-points): from 24 s (bands at 100 k-points) to 56 s (bands at 320 k-points) on 16 vCPUs (Intel Xeon), summing to 4.5 min.", "BoltzTraP2, band interpolation and Boltzmann transport, 4 runs (12 atoms): from 3 s (11 bands, 42 irreducible k-points) to 7 s (12 bands, 612 irreducible k-points) on 4 vCPUs (AMD EPYC), summing to 17 s.", "Together these used 75 vCPU-minutes."]}}